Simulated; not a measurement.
{"formula": "Rb2ReBr2Cl4", "space_group": "I4/mmm", "property": "band gap", "method": {"name": "HSE06, without phonons or spin–orbit coupling", "program": "dft", "known_error": "In our one test on a magnet of a 4d or 5d metal HSE06's gap was about 2 eV wider than the measured one, and in 44 magnetic insulators of 3d metals it missed by 0.7 eV on average."}, "notes": ["Whether the gap is direct is judged in the zone of the magnetic cell, which is twice as large as the crystal's primitive cell and folds its bands.", "Excitations within a partly filled d shell can absorb light far below this gap.", "Spin–orbit coupling, which is left out, may change this gap.", "The remaining notes are on the crystal's structure and ground state.", "The magnetic orders were compared without spin–orbit coupling, which is strong on Re, and can change which is lowest.", "r²SCAN+rVV10 can choose the wrong magnetic order, or give one to a crystal that really has none."], "values": {"band_gap_eV": 2.91, "gap_type": "indirect", "least_direct_gap_eV": 3.03, "band_gap_with_spin_orbit_eV": null}, "structure": {"cell": {"a": 7.136, "c": 10.05}, "sites": [["Rb", "4d", 0, 0.5, 0.25], ["Re", "2a", 0, 0, 0], ["Br", "4e", 0, 0, 0.2505], ["Cl", "8h", 0.2342, 0.2342, 0]], "relaxed_in": "r²SCAN+rVV10", "starting_structure": "a calculated one from the Alexandria database"}, "ground_state": {"method": "r²SCAN+rVV10", "program": "dft", "energy_above_hull_meV_per_atom": 4, "band_gap_eV": 1.82, "band_gap_with_spin_orbit_eV": 1.71, "magnetic_order": "antiferromagnetic"}, "notes_on_the_results": {"notes": ["HSE06 with spin–orbit coupling isn't set up here for magnets. The change that the coupling makes in r²SCAN+rVV10 would leave a gap of 2.80 eV, but what it does to this partly filled shell there needn't hold in HSE06."]}, "run_times": {"this_property": ["HSE06 single point with band energies (18 atoms, 18 k-points, bands at 7 k-points, spin-polarised): 17 s on 16 vCPUs (AMD EPYC)."]}}